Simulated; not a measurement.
{"formula": "Cu2MoS4", "space_group": "P-42m", "property": "band gap", "method": {"name": "HSE06, without phonons or spin–orbit coupling, but for the values that name the coupling", "program": "dft", "known_error": "In our tests on nine compounds of Cu with an early transition metal, HSE06 was usually too wide, by 0.3 eV on average, and in two such oxides of Ag it was within 0.25."}, "notes": ["HSE06's band edges were sought on its k-mesh, at points where the ground state's bands lie at or near their edges, and where its own levels pointed to a narrower gap. So a place that symmetry doesn't fix is usually taken from those bands, and is only rough.", "Coordinates of k are in the reciprocal axes of the conventional cell."], "values": {"band_gap_eV": 1.83, "gap_type": "indirect", "valence_top_at": "A", "conduction_bottom_at": "X", "least_direct_gap_eV": 2.3, "least_direct_gap_at": "near k = (0.39, 0, 0)", "band_gap_with_spin_orbit_eV": 1.82}, "structure": {"cell": {"a": 5.36, "c": 5.166}, "sites": [["Cu", "2e", 0.5, 0, 0], ["Mo", "1a", 0, 0, 0], ["S", "4n", 0.2404, 0.2404, 0.2494]], "relaxed_in": "r²SCAN+rVV10", "starting_structure": "a calculated one from the Alexandria database"}, "ground_state": {"method": "r²SCAN+rVV10", "program": "dft", "energy_above_hull_meV_per_atom": 75, "band_gap_eV": 1.15, "magnetic_order": "none"}, "notes_on_the_results": {"notes": ["The gap with spin–orbit coupling is HSE06's, less the 0.01 eV that the coupling takes from the gap in r²SCAN on this structure.", "The remaining notes are on the crystal's structure and ground state.", "Another structure of this formula, one built by analogy with a form of Cu₂WS₄, in space group I-42m, lies 7 meV per atom below the crystal."]}, "run_times": {"this_property": ["HSE06 single point with band energies (7 atoms, 108 k-points, bands at 7 k-points): 26 s on 16 vCPUs (AMD EPYC).", "r²SCAN single point, 2 runs (7 atoms): 6 s (54 k-points) and 12 s (250 k-points) on 4 vCPUs (AMD EPYC).", "r²SCAN single point with band energies, 2 runs (7 atoms, 54 k-points): 8 s (bands at 62 k-points) and 10 s (bands at 24 k-points) on 4 vCPUs (AMD EPYC).", "r²SCAN+SOC single point with band energies (7 atoms, 54 k-points, with a search for the band edges over many further k-points): 18 s on 16 vCPUs (AMD EPYC).", "Together these used 14 vCPU-minutes.", "Of these, the runs added for a study of the band edges with spin–orbit coupling (methods run: r²SCAN, r²SCAN+SOC) used 7.2 vCPU-minutes.", "A calculation may also rest on runs that weren't added for it."]}}